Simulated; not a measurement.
{"formula": "Sc3SiN", "space_group": "Cmcm", "property": "magnetic moments under pressure", "method": {"name": "r²SCAN, from cells of slightly less and more volume with the shape and atoms relaxed, at 0 K", "program": "dft", "known_error": "In our tests of r²SCAN on three strongly magnetic metals, the net moment's fall with pressure was within 12% of the measured one in two of them, but three times too small in YFe₂, and in 29 crystals whose d ln m/d ln V was 1 or more, another meta-GGA found no magnetic order in half, and typically differed by a factor of two in the rest."}, "caution": "Some of these results are doubtful; see the notes after them.", "values": {"log_moment_slope_with_log_volume": null, "hydrostatic_bulk_modulus_GPa": 113}, "structure": {"cell": {"a": 3.347, "b": 11.361, "c": 8.646}, "sites": [["Sc", "4c", 0, 0.0482, 0.25], ["Sc", "8f", 0, 0.3739, 0.0467], ["Si", "4c", 0, 0.7453, 0.25], ["N", "4a", 0, 0, 0]], "relaxed_in": "r²SCAN", "starting_structure": "a calculated one from the Alexandria database"}, "ground_state": {"method": "r²SCAN", "program": "dft", "energy_above_hull_meV_per_atom": 72, "magnetic_order": "ferromagnetic", "kind_of_order_is_decided_in_this_method": false}, "notes_on_the_results": {"notes": ["With 2% less and more volume (steps of 0.02 in ln V), and the shape and atoms relaxed, in the same magnetic order, the pressure changes by +2.35 and −2.18 GPa, which is a bulk modulus of 113 GPa. Each 1% of volume changes a by 0.36%, b by 0.40% and c by 0.24%.", "The integral of the spin density's size, which is 0.09 μB per atom, changes by +1.07% when squeezed and by −3.18% when stretched. Those make no single slope, as where the spin state changes. The squeezed side alone gives a d ln m/d ln V of −0.53 and the stretched side −1.59, and neither counts as a result.", "The remaining notes are on the crystal's structure and ground state.", "The magnetic order is undecided, since the lowest states are too close to rank with confidence. DFT often gives a metal weak moments that the real one lacks, so this one's may not be real."]}, "run_times": {"this_property": ["r²SCAN relaxation in a fixed cell, 6 runs (10 atoms, 600 k-points, spin-polarised): from 25 s (1 step) to 45 s (3 steps) on 16 vCPUs (AMD EPYC), summing to 3.6 min."]}}